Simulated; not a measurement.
{"material": "amorphous Zr₀.₆Ge₀.₄O₂ on 4H-SiC", "family": "amorphous insulators on GaN and silicon carbide", "design": {"channel": "4H-SiC", "host": "Zr", "guest": "Ge", "share": 0.4, "nitrogen": 0}, "what": "one periodic stack of amorphous Zr₀.₆Ge₀.₄O₂ and 4H-SiC(0001), with two interfaces", "formula": "Zr20C120Ge13H24O78Si120", "method": "Quenched from the melt with the learned potential PET-MAD, and partly relaxed in r²SCAN with the channel's inner planes held. The barriers use this stack's line-up, HSE06 edges for the channel, and dielectric-dependent PBE0 edges for the vibrating glass. The channel is two mirrored halves, whose backs are capped with hydrogen and face each other across a gap.", "check_against_measurements": {"summary": "Barriers for holes were compared with 18 photoemission values from three groups, mostly of simple oxides on GaN. A change of insulator within one group's values was 0.63 eV off, against 1.03 eV for predicting no change, but among the metal oxides alone it was hardly better than predicting no change. Barriers for electrons failed the same check (1.6 eV off, no better than no change), and oxynitrides, the interface's own dipole and the other properties are unchecked.", "properties": {"barrier for holes": {"bar": "missed, with an error in a change of 0.63 eV, where 0.5 was allowed and predicting no change gives 1.03", "least_change_taken_as_resolved": "0.65 eV"}}, "failed": {"barrier for electrons": "an error in a change of 1.63 eV, against a bar of 0.50 and 1.60 for predicting no change"}}, "known_limit": "Against 12 measured cases on GaN and SiC, ten of this method's conduction edges were within about 0.8 eV, as often high as low. MgO's was about 3 eV too low, and that of an oxide of Al and Ti 1.5 eV too high. So a change in the barrier for electrons between insulators was no better than predicting none.", "caveats": ["By our own rule, a cell is partly crystallised if its cations' strongest Bragg peak is over half a perfect crystal's. Glassy ones have 0.15 to 0.4 of it, and some lie between.", "The hybrid's gaps of these glasses can miss those of real films by about 2 eV either way. Silica's is 9.9 eV against a measured 8.9 (Afanas'ev and Stesmans, 2000), and MgO's barriers on GaN are 2.3 eV for holes and 0.1 for electrons, against a measured 1.2 and 2.8 (Supardan and colleagues, 2019)."], "quench_ps": 13.8, "partly_crystallised": false, "strongest_bragg_peak_of_the_cations": 0.296, "barriers_ev": {"electrons": 0.622, "holes": 2.363}, "r2scan_gap_at_one_k_point_ev": 3.014, "largest_force_left_ev_angstrom": 0.106, "structure_from_learned_potential": {"lattice_angstrom": [[9.228, 5.328, 0.0], [-9.228, 5.328, 0.0], [0.0, 0.0, 47.536]], "sites_fractional": [["Si", 0.0024, 0.5038, 0.5783], ["Si", 0.1659, 0.8351, 0.5766], ["Si", 0.0006, 0.0021, 0.5748], ["Si", 0.1656, 0.3327, 0.5773], ["Si", 0.3321, 0.67, 0.5775], ["Si", 0.3332, 0.1697, 0.5772], ["Si", 0.4978, 0.4998, 0.5758], ["Si", 0.6664, 0.8355, 0.5756], ["Si", 0.5019, 0.005, 0.5786], ["Si", 0.6652, 0.3348, 0.577], ["Si", 0.8363, 0.6723, 0.5772], ["Si", 0.8304, 0.17, 0.5754], ["C", 0.1667, 0.6696, 0.5633], ["C", 0.3337, 0.0018, 0.5645], ["C", 0.1666, 0.1679, 0.5629], ["C", 0.3315, 0.5019, 0.564], ["C", 0.5, 0.8365, 0.5642], ["C", 0.4994, 0.3345, 0.5632], ["C", 0.6676, 0.6683, 0.5635], ["C", 0.8332, 0.0025, 0.563], ["C", 0.665, 0.169, 0.5629], ["C", 0.834, 0.5034, 0.5648], ["C", 0.0006, 0.8355, 0.563], ["C", 0.0, 0.3359, 0.5641], ["Si", 0.1667, 0.6671, 0.5238], ["Si", 0.3336, 0.0002, 0.5242], ["Si", 0.1669, 0.167, 0.5234], ["Si", 0.3326, 0.5003, 0.524], ["Si", 0.4997, 0.834, 0.524], ["Si", 0.4998, 0.3332, 0.5237], ["Si", 0.667, 0.6667, 0.5236], ["Si", 0.8332, 0.0005, 0.5233], ["Si", 0.6659, 0.1669, 0.5236], ["Si", 0.8336, 0.5006, 0.5243], ["Si", 0.0002, 0.8333, 0.5233], ["Si", 0.0002, 0.3342, 0.524], ["C", 0.1667, 0.5, 0.5104], ["C", 0.3333, 0.8333, 0.5104], ["C", 0.1667, 1.0, 0.5104], ["C", 0.3333, 0.3333, 0.5104], ["C", 0.5, 0.6667, 0.5104], ["C", 0.5, 0.1667, 0.5104], ["C", 0.6667, 0.5, 0.5104], ["C", 0.8333, 0.8333, 0.5104], ["C", 0.6667, 1.0, 0.5104], ["C", 0.8333, 0.3333, 0.5104], ["C", 0.0, 0.6667, 0.5104], ["C", 0.0, 0.1667, 0.5104], ["Si", 0.1667, 0.5, 0.4706], ["Si", 0.3333, 0.8333, 0.4706], ["Si", 0.1667, 1.0, 0.4706], ["Si", 0.3333, 0.3333, 0.4706], ["Si", 0.5, 0.6667, 0.4706], ["Si", 0.5, 0.1667, 0.4706], ["Si", 0.6667, 0.5, 0.4706], ["Si", 0.8333, 0.8333, 0.4706], ["Si", 0.6667, 1.0, 0.4706], ["Si", 0.8333, 0.3333, 0.4706], ["Si", 0.0, 0.6667, 0.4706], ["Si", 0.0, 0.1667, 0.4706], ["C", 0.1667, 0.6667, 0.4573], ["C", 0.3333, 0.0, 0.4573], ["C", 0.1667, 0.1667, 0.4573], ["C", 0.3333, 0.5, 0.4573], ["C", 0.5, 0.8333, 0.4573], ["C", 0.5, 0.3333, 0.4573], ["C", 0.6667, 0.6667, 0.4573], ["C", 0.8333, 0.0, 0.4573], ["C", 0.6667, 0.1667, 0.4573], ["C", 0.8333, 0.5, 0.4573], ["C", 0.0, 0.8333, 0.4573], ["C", 0.0, 0.3333, 0.4573], ["Si", 0.1667, 0.6667, 0.4176], ["Si", 0.3333, 0.0, 0.4176], ["Si", 0.1667, 0.1667, 0.4176], ["Si", 0.3333, 0.5, 0.4176], ["Si", 0.5, 0.8333, 0.4176], ["Si", 0.5, 0.3333, 0.4176], ["Si", 0.6667, 0.6667, 0.4176], ["Si", 0.8333, 0.0, 0.4176], ["Si", 0.6667, 0.1667, 0.4176], ["Si", 0.8333, 0.5, 0.4176], ["Si", 0.0, 0.8333, 0.4176], ["Si", 0.0, 0.3333, 0.4176], ["C", 1.0, 0.5, 0.4045], ["C", 0.1667, 0.8333, 0.4045], ["C", 0.0, 0.0, 0.4045], ["C", 0.1667, 0.3333, 0.4045], ["C", 0.3333, 0.6667, 0.4045], ["C", 0.3333, 0.1667, 0.4045], ["C", 0.5, 0.5, 0.4045], ["C", 0.6667, 0.8333, 0.4045], ["C", 0.5, 1.0, 0.4045], ["C", 0.6667, 0.3333, 0.4045], ["C", 0.8333, 0.6667, 0.4045], ["C", 0.8333, 0.1667, 0.4045], ["Si", 1.0, 0.5, 0.3646], ["Si", 0.1667, 0.8333, 0.3646], ["Si", 0.0, 0.0, 0.3646], ["Si", 0.1667, 0.3333, 0.3646], ["Si", 0.3333, 0.6667, 0.3646], ["Si", 0.3333, 0.1667, 0.3646], ["Si", 0.5, 0.5, 0.3646], ["Si", 0.6667, 0.8333, 0.3646], ["Si", 0.5, 1.0, 0.3646], ["Si", 0.6667, 0.3333, 0.3646], ["Si", 0.8333, 0.6667, 0.3646], ["Si", 0.8333, 0.1667, 0.3646], ["C", 0.1667, 0.6667, 0.3514], ["C", 0.3333, 0.0, 0.3514], ["C", 0.1667, 0.1667, 0.3514], ["C", 0.3333, 0.5, 0.3514], ["C", 0.5, 0.8333, 0.3514], ["C", 0.5, 0.3333, 0.3514], ["C", 0.6667, 0.6667, 0.3514], ["C", 0.8333, 0.0, 0.3514], ["C", 0.6667, 0.1667, 0.3514], ["C", 0.8333, 0.5, 0.3514], ["C", 0.0, 0.8333, 0.3514], ["C", 0.0, 0.3333, 0.3514], ["H", 0.1667, 0.6667, 0.3288], ["H", 0.3333, 0.0, 0.3288], ["H", 0.1667, 0.1667, 0.3288], ["H", 0.3333, 0.5, 0.3288], ["H", 0.5, 0.8333, 0.3288], ["H", 0.5, 0.3333, 0.3288], ["H", 0.6667, 0.6667, 0.3288], ["H", 0.8333, 0.0, 0.3288], ["H", 0.6667, 0.1667, 0.3288], ["H", 0.8333, 0.5, 0.3288], ["H", 0.0, 0.8333, 0.3288], ["H", 0.0, 0.3333, 0.3288], ["Si", 0.0007, 0.502, 0.9994], ["Si", 0.1708, 0.8352, 0.9992], ["Si", 0.0021, 0.0004, 0.0006], ["Si", 0.1674, 0.3326, 0.0003], ["Si", 0.3374, 0.6682, 0.0004], ["Si", 0.3336, 0.1681, 0.9997], ["Si", 0.5013, 0.5, 0.0009], ["Si", 0.6687, 0.835, 0.0003], ["Si", 0.5015, 0.002, 0.9998], ["Si", 0.6682, 0.3348, 0.9989], ["Si", 0.834, 0.6687, 0.0007], ["Si", 0.8337, 0.1698, 0.999], ["C", 0.1683, 0.6668, 0.0127], ["C", 0.3351, 0.002, 0.013], ["C", 0.1678, 0.1679, 0.0138], ["C", 0.3337, 0.4998, 0.0134], ["C", 0.502, 0.8356, 0.0132], ["C", 0.5022, 0.3335, 0.0128], ["C", 0.6673, 0.6681, 0.0136], ["C", 0.8349, 0.003, 0.0127], ["C", 0.668, 0.169, 0.0128], ["C", 0.8341, 0.5005, 0.0129], ["C", 0.0025, 0.8337, 0.0131], ["C", 0.001, 0.3351, 0.0125], ["Si", 0.1667, 0.6665, 0.0527], ["Si", 0.3335, 0.0004, 0.0527], ["Si", 0.167, 0.167, 0.0531], ["Si", 0.3331, 0.4998, 0.053], ["Si", 0.5003, 0.8339, 0.0529], ["Si", 0.5006, 0.333, 0.0527], ["Si", 0.6667, 0.667, 0.0531], ["Si", 0.8335, 0.0008, 0.0527], ["Si", 0.6669, 0.1672, 0.0526], ["Si", 0.8334, 0.4997, 0.0527], ["Si", 0.0008, 0.8334, 0.0528], ["Si", 0.0, 0.3336, 0.0526], ["C", 0.1667, 0.5, 0.0661], ["C", 0.3333, 0.8333, 0.0661], ["C", 0.1667, 1.0, 0.0661], ["C", 0.3333, 0.3333, 0.0661], ["C", 0.5, 0.6667, 0.0661], ["C", 0.5, 0.1667, 0.0661], ["C", 0.6667, 0.5, 0.0661], ["C", 0.8333, 0.8333, 0.0661], ["C", 0.6667, 1.0, 0.0661], ["C", 0.8333, 0.3333, 0.0661], ["C", 0.0, 0.6667, 0.0661], ["C", 0.0, 0.1667, 0.0661], ["Si", 0.1667, 0.5, 0.1059], ["Si", 0.3333, 0.8333, 0.1059], ["Si", 0.1667, 1.0, 0.1059], ["Si", 0.3333, 0.3333, 0.1059], ["Si", 0.5, 0.6667, 0.1059], ["Si", 0.5, 0.1667, 0.1059], ["Si", 0.6667, 0.5, 0.1059], ["Si", 0.8333, 0.8333, 0.1059], ["Si", 0.6667, 1.0, 0.1059], ["Si", 0.8333, 0.3333, 0.1059], ["Si", 0.0, 0.6667, 0.1059], ["Si", 0.0, 0.1667, 0.1059], ["C", 0.1667, 0.6667, 0.1192], ["C", 0.3333, 0.0, 0.1192], ["C", 0.1667, 0.1667, 0.1192], ["C", 0.3333, 0.5, 0.1192], ["C", 0.5, 0.8333, 0.1192], ["C", 0.5, 0.3333, 0.1192], ["C", 0.6667, 0.6667, 0.1192], ["C", 0.8333, 0.0, 0.1192], ["C", 0.6667, 0.1667, 0.1192], ["C", 0.8333, 0.5, 0.1192], ["C", 0.0, 0.8333, 0.1192], ["C", 0.0, 0.3333, 0.1192], ["Si", 0.1667, 0.6667, 0.1589], ["Si", 0.3333, 0.0, 0.1589], ["Si", 0.1667, 0.1667, 0.1589], ["Si", 0.3333, 0.5, 0.1589], ["Si", 0.5, 0.8333, 0.1589], ["Si", 0.5, 0.3333, 0.1589], ["Si", 0.6667, 0.6667, 0.1589], ["Si", 0.8333, 0.0, 0.1589], ["Si", 0.6667, 0.1667, 0.1589], ["Si", 0.8333, 0.5, 0.1589], ["Si", 0.0, 0.8333, 0.1589], ["Si", 0.0, 0.3333, 0.1589], ["C", 1.0, 0.5, 0.172], ["C", 0.1667, 0.8333, 0.172], ["C", 0.0, 0.0, 0.172], ["C", 0.1667, 0.3333, 0.172], ["C", 0.3333, 0.6667, 0.172], ["C", 0.3333, 0.1667, 0.172], ["C", 0.5, 0.5, 0.172], ["C", 0.6667, 0.8333, 0.172], ["C", 0.5, 1.0, 0.172], ["C", 0.6667, 0.3333, 0.172], ["C", 0.8333, 0.6667, 0.172], ["C", 0.8333, 0.1667, 0.172], ["Si", 1.0, 0.5, 0.2119], ["Si", 0.1667, 0.8333, 0.2119], ["Si", 0.0, 0.0, 0.2119], ["Si", 0.1667, 0.3333, 0.2119], ["Si", 0.3333, 0.6667, 0.2119], ["Si", 0.3333, 0.1667, 0.2119], ["Si", 0.5, 0.5, 0.2119], ["Si", 0.6667, 0.8333, 0.2119], ["Si", 0.5, 1.0, 0.2119], ["Si", 0.6667, 0.3333, 0.2119], ["Si", 0.8333, 0.6667, 0.2119], ["Si", 0.8333, 0.1667, 0.2119], ["C", 0.1667, 0.6667, 0.2251], ["C", 0.3333, 0.0, 0.2251], ["C", 0.1667, 0.1667, 0.2251], ["C", 0.3333, 0.5, 0.2251], ["C", 0.5, 0.8333, 0.2251], ["C", 0.5, 0.3333, 0.2251], ["C", 0.6667, 0.6667, 0.2251], ["C", 0.8333, 0.0, 0.2251], ["C", 0.6667, 0.1667, 0.2251], ["C", 0.8333, 0.5, 0.2251], ["C", 0.0, 0.8333, 0.2251], ["C", 0.0, 0.3333, 0.2251], ["H", 0.1667, 0.6667, 0.2476], ["H", 0.3333, 0.0, 0.2476], ["H", 0.1667, 0.1667, 0.2476], ["H", 0.3333, 0.5, 0.2476], ["H", 0.5, 0.8333, 0.2476], ["H", 0.5, 0.3333, 0.2476], ["H", 0.6667, 0.6667, 0.2476], ["H", 0.8333, 0.0, 0.2476], ["H", 0.6667, 0.1667, 0.2476], ["H", 0.8333, 0.5, 0.2476], ["H", 0.0, 0.8333, 0.2476], ["H", 0.0, 0.3333, 0.2476], ["Ge", 0.6876, 0.2509, 0.7795], ["O", 0.8458, 0.6992, 0.6124], ["O", 0.5286, 0.7317, 0.7193], ["O", 0.1486, 0.8275, 0.6119], ["O", 0.9906, 0.141, 0.9202], ["Ge", 0.51, 0.3736, 0.6829], ["Zr", 0.8931, 0.0207, 0.8831], ["O", 0.9936, 0.5011, 0.964], ["O", 0.1897, 0.0013, 0.9073], ["O", 0.745, 0.5267, 0.9027], ["O", 0.7276, 0.1432, 0.8022], ["O", 0.694, 0.1915, 0.7453], ["Zr", 0.0027, 0.3272, 0.9353], ["O", 0.5322, 0.6757, 0.917], ["O", 0.0154, 0.7171, 0.6582], ["O", 0.8265, 0.3232, 0.6571], ["Zr", 0.6148, 0.6197, 0.7425], ["O", 0.796, 0.6481, 0.7614], ["O", 0.8623, 0.5299, 0.717], ["O", 0.6915, 0.0125, 0.6635], ["O", 0.8047, 0.028, 0.7224], ["O", 0.1422, 0.4807, 0.6642], ["O", 0.6593, 0.326, 0.6111], ["O", 0.3485, 0.6697, 0.9658], ["O", 0.0476, 0.6949, 0.9134], ["Zr", 0.6392, 0.6568, 0.6357], ["O", 0.5366, 0.6892, 0.6665], ["O", 0.6913, 0.9948, 0.9167], ["O", 0.1652, 0.3278, 0.9651], ["O", 0.4213, 0.6937, 0.8303], ["O", 0.0053, 0.1814, 0.6586], ["Ge", 0.347, 0.0686, 0.8839], ["Zr", 0.4542, 0.7195, 0.8713], ["Zr", 0.6312, 0.1852, 0.6409], ["O", 0.132, 0.008, 0.6544], ["Ge", 0.1343, 0.4835, 0.7566], ["O", 0.8298, 0.4293, 0.7808], ["Zr", 0.7637, 0.6749, 0.8736], ["O", 0.2692, 0.3183, 0.9145], ["O", 0.8317, 0.8368, 0.6569], ["Ge", 0.1821, 0.3381, 0.8819], ["O", 0.5122, 0.0219, 0.6127], ["Ge", 0.9755, 0.3231, 0.6707], ["O", 0.3853, 0.4107, 0.8181], ["O", 0.3223, 0.169, 0.9655], ["Ge", 0.685, 0.8365, 0.9302], ["O", 0.8272, 0.6611, 0.9664], ["O", 0.5349, 0.4414, 0.7173], ["Ge", 0.3875, 0.5637, 0.8039], ["Ge", 0.8927, 0.5601, 0.7542], ["Ge", 0.0798, 0.8088, 0.8814], ["O", 0.5109, 0.0101, 0.9654], ["Zr", 0.8907, 0.4345, 0.8735], ["O", 0.3665, 0.7937, 0.9021], ["Zr", 0.6927, 0.8696, 0.695], ["O", 0.7892, 0.0858, 0.8581], ["O", 0.0774, 0.6154, 0.7548], ["O", 0.3283, 0.1782, 0.6112], ["O", 0.5157, 0.6204, 0.7767], ["Ge", 0.793, 0.2137, 0.8351], ["O", 0.1664, 0.3173, 0.6113], ["Zr", 0.1738, 0.6614, 0.6393], ["O", 0.0194, 0.5174, 0.6121], ["Zr", 0.8529, 0.6451, 0.6871], ["O", 0.8329, 0.1849, 0.9643], ["Zr", 0.5152, 0.3411, 0.8307], ["O", 0.1867, 0.8338, 0.9653], ["O", 0.6703, 0.8343, 0.9662], ["O", 0.1884, 0.5237, 0.9275], ["O", 0.9574, 0.3769, 0.8394], ["O", 0.2437, 0.5145, 0.727], ["Zr", 0.3405, 0.5995, 0.6907], ["O", 0.7811, 0.7501, 0.7105], ["O", 0.3905, 0.2106, 0.8617], ["O", 0.6695, 0.7996, 0.8691], ["O", 0.0118, 0.0011, 0.9667], ["O", 0.9621, 0.8736, 0.8689], ["O", 0.2519, 0.9004, 0.8652], ["O", 0.4898, 0.1136, 0.9073], ["O", 0.5031, 0.5066, 0.6101], ["O", 0.0332, 0.366, 0.8906], ["Zr", 0.2364, 0.7305, 0.9345], ["O", 0.9962, 0.995, 0.6102], ["Zr", 0.6374, 0.1372, 0.9348], ["O", 0.324, 0.6796, 0.6117], ["O", 0.9938, 0.2979, 0.7599], ["Zr", 0.8301, 0.525, 0.9393], ["O", 0.3063, 0.7434, 0.674], ["O", 0.4929, 0.4964, 0.9667], ["O", 0.958, 0.6423, 0.8626], ["O", 0.6972, 0.2917, 0.8534], ["O", 0.6763, 0.8377, 0.6107], ["Ge", 0.8594, 0.2024, 0.7342], ["Zr", 0.16, 0.117, 0.9384], ["O", 0.3516, 0.369, 0.6703], ["O", 0.9526, 0.32, 0.7066], ["O", 0.6692, 0.5192, 0.665], ["Zr", 0.8325, 0.0201, 0.6358], ["O", 0.6768, 0.3386, 0.9635], ["O", 0.8307, 0.8389, 0.9137], ["O", 0.8236, 0.3361, 0.9182], ["O", 0.0938, 0.1702, 0.8666], ["O", 0.3319, 0.5068, 0.8753], ["O", 0.8153, 0.158, 0.6099], ["Ge", 0.0158, 0.8537, 0.6339], ["O", 0.2206, 0.5172, 0.789], ["Zr", 0.2152, 0.2119, 0.6408], ["Zr", 0.3688, 0.5099, 0.9378], ["O", 0.6582, 0.5359, 0.8447], ["O", 0.5416, 0.2541, 0.7949], ["O", 0.5124, 0.2222, 0.6702]]}, "structure_after_r2scan": {"lattice_angstrom": [[9.228, 5.328, 0.0], [-9.228, 5.328, 0.0], [0.0, 0.0, 47.536]], "sites_fractional": [["Si", 0.0021, 0.5019, 0.5781], ["Si", 0.1653, 0.8337, 0.5764], ["Si", 0.0004, 0.0007, 0.5747], ["Si", 0.1654, 0.3312, 0.5772], ["Si", 0.3317, 0.6688, 0.5771], ["Si", 0.3328, 0.1684, 0.5769], ["Si", 0.4972, 0.4983, 0.5755], ["Si", 0.6656, 0.8335, 0.5755], ["Si", 0.5013, 0.0034, 0.5781], ["Si", 0.6651, 0.3338, 0.5767], ["Si", 0.836, 0.6706, 0.5768], ["Si", 0.8299, 0.1685, 0.5755], ["C", 0.1662, 0.6684, 0.5633], ["C", 0.333, 0.0005, 0.5644], ["C", 0.1663, 0.1666, 0.5628], ["C", 0.3311, 0.5007, 0.5639], ["C", 0.4997, 0.8352, 0.5641], ["C", 0.4992, 0.3334, 0.5631], ["C", 0.667, 0.6668, 0.5634], ["C", 0.8329, 0.0013, 0.5631], ["C", 0.665, 0.1681, 0.5628], ["C", 0.8341, 0.5021, 0.5647], ["C", 0.0004, 0.8344, 0.5629], ["C", 0.9996, 0.3342, 0.5641], ["Si", 0.1665, 0.6669, 0.5238], ["Si", 0.3334, 0.9999, 0.5241], ["Si", 0.1668, 0.1668, 0.5234], ["Si", 0.3324, 0.5, 0.5239], ["Si", 0.4996, 0.8338, 0.524], ["Si", 0.4997, 0.3329, 0.5236], ["Si", 0.6669, 0.6664, 0.5235], ["Si", 0.8332, 0.0003, 0.5233], ["Si", 0.666, 0.1668, 0.5235], ["Si", 0.8336, 0.5004, 0.5242], ["Si", 0.0002, 0.8332, 0.5233], ["Si", 0.0001, 0.3338, 0.524], ["C", 0.1667, 0.5, 0.5104], ["C", 0.3333, 0.8333, 0.5104], ["C", 0.1667, 1.0, 0.5104], ["C", 0.3333, 0.3333, 0.5104], ["C", 0.5, 0.6667, 0.5104], ["C", 0.5, 0.1667, 0.5104], ["C", 0.6667, 0.5, 0.5104], ["C", 0.8333, 0.8333, 0.5104], ["C", 0.6667, 1.0, 0.5104], ["C", 0.8333, 0.3333, 0.5104], ["C", 0.0, 0.6667, 0.5104], ["C", 0.0, 0.1667, 0.5104], ["Si", 0.1667, 0.5, 0.4706], ["Si", 0.3333, 0.8333, 0.4706], ["Si", 0.1667, 1.0, 0.4706], ["Si", 0.3333, 0.3333, 0.4706], ["Si", 0.5, 0.6667, 0.4706], ["Si", 0.5, 0.1667, 0.4706], ["Si", 0.6667, 0.5, 0.4706], ["Si", 0.8333, 0.8333, 0.4706], ["Si", 0.6667, 1.0, 0.4706], ["Si", 0.8333, 0.3333, 0.4706], ["Si", 0.0, 0.6667, 0.4706], ["Si", 0.0, 0.1667, 0.4706], ["C", 0.1667, 0.6667, 0.4573], ["C", 0.3333, 0.0, 0.4573], ["C", 0.1667, 0.1667, 0.4573], ["C", 0.3333, 0.5, 0.4573], ["C", 0.5, 0.8333, 0.4573], ["C", 0.5, 0.3333, 0.4573], ["C", 0.6667, 0.6667, 0.4573], ["C", 0.8333, 0.0, 0.4573], ["C", 0.6667, 0.1667, 0.4573], ["C", 0.8333, 0.5, 0.4573], ["C", 0.0, 0.8333, 0.4573], ["C", 0.0, 0.3333, 0.4573], ["Si", 0.1667, 0.6667, 0.4176], ["Si", 0.3333, 0.0, 0.4176], ["Si", 0.1667, 0.1667, 0.4176], ["Si", 0.3333, 0.5, 0.4176], ["Si", 0.5, 0.8333, 0.4176], ["Si", 0.5, 0.3333, 0.4176], ["Si", 0.6667, 0.6667, 0.4176], ["Si", 0.8333, 0.0, 0.4176], ["Si", 0.6667, 0.1667, 0.4176], ["Si", 0.8333, 0.5, 0.4176], ["Si", 0.0, 0.8333, 0.4176], ["Si", 0.0, 0.3333, 0.4176], ["C", 1.0, 0.5, 0.4045], ["C", 0.1667, 0.8333, 0.4045], ["C", 0.0, 0.0, 0.4045], ["C", 0.1667, 0.3333, 0.4045], ["C", 0.3333, 0.6667, 0.4045], ["C", 0.3333, 0.1667, 0.4045], ["C", 0.5, 0.5, 0.4045], ["C", 0.6667, 0.8333, 0.4045], ["C", 0.5, 1.0, 0.4045], ["C", 0.6667, 0.3333, 0.4045], ["C", 0.8333, 0.6667, 0.4045], ["C", 0.8333, 0.1667, 0.4045], ["Si", 1.0, 0.5, 0.3646], ["Si", 0.1667, 0.8333, 0.3646], ["Si", 0.0, 0.0, 0.3646], ["Si", 0.1667, 0.3333, 0.3646], ["Si", 0.3333, 0.6667, 0.3646], ["Si", 0.3333, 0.1667, 0.3646], ["Si", 0.5, 0.5, 0.3646], ["Si", 0.6667, 0.8333, 0.3646], ["Si", 0.5, 1.0, 0.3646], ["Si", 0.6667, 0.3333, 0.3646], ["Si", 0.8333, 0.6667, 0.3646], ["Si", 0.8333, 0.1667, 0.3646], ["C", 0.1667, 0.6667, 0.3514], ["C", 0.3333, 0.0, 0.3514], ["C", 0.1667, 0.1667, 0.3514], ["C", 0.3333, 0.5, 0.3514], ["C", 0.5, 0.8333, 0.3514], ["C", 0.5, 0.3333, 0.3514], ["C", 0.6667, 0.6667, 0.3514], ["C", 0.8333, 0.0, 0.3514], ["C", 0.6667, 0.1667, 0.3514], ["C", 0.8333, 0.5, 0.3514], ["C", 0.0, 0.8333, 0.3514], ["C", 0.0, 0.3333, 0.3514], ["H", 0.1667, 0.6667, 0.3288], ["H", 0.3333, 0.0, 0.3288], ["H", 0.1667, 0.1667, 0.3288], ["H", 0.3333, 0.5, 0.3288], ["H", 0.5, 0.8333, 0.3288], ["H", 0.5, 0.3333, 0.3288], ["H", 0.6667, 0.6667, 0.3288], ["H", 0.8333, 0.0, 0.3288], ["H", 0.6667, 0.1667, 0.3288], ["H", 0.8333, 0.5, 0.3288], ["H", 0.0, 0.8333, 0.3288], ["H", 0.0, 0.3333, 0.3288], ["Si", 0.9995, 0.4998, 0.9992], ["Si", 0.1697, 0.8326, 0.9992], ["Si", 0.0001, 0.9969, 0.0007], ["Si", 0.1652, 0.329, 0.0004], ["Si", 0.335, 0.6649, 0.0006], ["Si", 0.3329, 0.1657, 1.0], ["Si", 0.5005, 0.4978, 0.001], ["Si", 0.6668, 0.8317, 0.0001], ["Si", 0.5, 0.9991, 0.0001], ["Si", 0.6665, 0.3316, 0.999], ["Si", 0.8326, 0.6658, 0.0006], ["Si", 0.8319, 0.1664, 0.9991], ["C", 0.1669, 0.6645, 0.0127], ["C", 0.3339, 0.9996, 0.013], ["C", 0.1664, 0.165, 0.0137], ["C", 0.3323, 0.4971, 0.0133], ["C", 0.5004, 0.8325, 0.0131], ["C", 0.5012, 0.3314, 0.0129], ["C", 0.6666, 0.666, 0.0135], ["C", 0.8331, 1.0, 0.0125], ["C", 0.6667, 0.1662, 0.0128], ["C", 0.8329, 0.4981, 0.0128], ["C", 0.0012, 0.8308, 0.013], ["C", 0.9995, 0.3328, 0.0123], ["Si", 0.1663, 0.6661, 0.0527], ["Si", 0.3333, 0.9999, 0.0527], ["Si", 0.1667, 0.1664, 0.0531], ["Si", 0.3328, 0.4992, 0.0531], ["Si", 0.5, 0.8333, 0.0529], ["Si", 0.5004, 0.3326, 0.0528], ["Si", 0.6667, 0.6666, 0.0531], ["Si", 0.8331, 0.0002, 0.0526], ["Si", 0.6667, 0.1668, 0.0527], ["Si", 0.8332, 0.4993, 0.0527], ["Si", 0.0004, 0.8327, 0.0528], ["Si", 0.9997, 0.3333, 0.0526], ["C", 0.1667, 0.5, 0.0661], ["C", 0.3333, 0.8333, 0.0661], ["C", 0.1667, 1.0, 0.0661], ["C", 0.3333, 0.3333, 0.0661], ["C", 0.5, 0.6667, 0.0661], ["C", 0.5, 0.1667, 0.0661], ["C", 0.6667, 0.5, 0.0661], ["C", 0.8333, 0.8333, 0.0661], ["C", 0.6667, 1.0, 0.0661], ["C", 0.8333, 0.3333, 0.0661], ["C", 0.0, 0.6667, 0.0661], ["C", 0.0, 0.1667, 0.0661], ["Si", 0.1667, 0.5, 0.1059], ["Si", 0.3333, 0.8333, 0.1059], ["Si", 0.1667, 1.0, 0.1059], ["Si", 0.3333, 0.3333, 0.1059], ["Si", 0.5, 0.6667, 0.1059], ["Si", 0.5, 0.1667, 0.1059], ["Si", 0.6667, 0.5, 0.1059], ["Si", 0.8333, 0.8333, 0.1059], ["Si", 0.6667, 1.0, 0.1059], ["Si", 0.8333, 0.3333, 0.1059], ["Si", 0.0, 0.6667, 0.1059], ["Si", 0.0, 0.1667, 0.1059], ["C", 0.1667, 0.6667, 0.1192], ["C", 0.3333, 0.0, 0.1192], ["C", 0.1667, 0.1667, 0.1192], ["C", 0.3333, 0.5, 0.1192], ["C", 0.5, 0.8333, 0.1192], ["C", 0.5, 0.3333, 0.1192], ["C", 0.6667, 0.6667, 0.1192], ["C", 0.8333, 0.0, 0.1192], ["C", 0.6667, 0.1667, 0.1192], ["C", 0.8333, 0.5, 0.1192], ["C", 0.0, 0.8333, 0.1192], ["C", 0.0, 0.3333, 0.1192], ["Si", 0.1667, 0.6667, 0.1589], ["Si", 0.3333, 0.0, 0.1589], ["Si", 0.1667, 0.1667, 0.1589], ["Si", 0.3333, 0.5, 0.1589], ["Si", 0.5, 0.8333, 0.1589], ["Si", 0.5, 0.3333, 0.1589], ["Si", 0.6667, 0.6667, 0.1589], ["Si", 0.8333, 0.0, 0.1589], ["Si", 0.6667, 0.1667, 0.1589], ["Si", 0.8333, 0.5, 0.1589], ["Si", 0.0, 0.8333, 0.1589], ["Si", 0.0, 0.3333, 0.1589], ["C", 1.0, 0.5, 0.172], ["C", 0.1667, 0.8333, 0.172], ["C", 0.0, 0.0, 0.172], ["C", 0.1667, 0.3333, 0.172], ["C", 0.3333, 0.6667, 0.172], ["C", 0.3333, 0.1667, 0.172], ["C", 0.5, 0.5, 0.172], ["C", 0.6667, 0.8333, 0.172], ["C", 0.5, 1.0, 0.172], ["C", 0.6667, 0.3333, 0.172], ["C", 0.8333, 0.6667, 0.172], ["C", 0.8333, 0.1667, 0.172], ["Si", 1.0, 0.5, 0.2119], ["Si", 0.1667, 0.8333, 0.2119], ["Si", 0.0, 0.0, 0.2119], ["Si", 0.1667, 0.3333, 0.2119], ["Si", 0.3333, 0.6667, 0.2119], ["Si", 0.3333, 0.1667, 0.2119], ["Si", 0.5, 0.5, 0.2119], ["Si", 0.6667, 0.8333, 0.2119], ["Si", 0.5, 1.0, 0.2119], ["Si", 0.6667, 0.3333, 0.2119], ["Si", 0.8333, 0.6667, 0.2119], ["Si", 0.8333, 0.1667, 0.2119], ["C", 0.1667, 0.6667, 0.2251], ["C", 0.3333, 0.0, 0.2251], ["C", 0.1667, 0.1667, 0.2251], ["C", 0.3333, 0.5, 0.2251], ["C", 0.5, 0.8333, 0.2251], ["C", 0.5, 0.3333, 0.2251], ["C", 0.6667, 0.6667, 0.2251], ["C", 0.8333, 0.0, 0.2251], ["C", 0.6667, 0.1667, 0.2251], ["C", 0.8333, 0.5, 0.2251], ["C", 0.0, 0.8333, 0.2251], ["C", 0.0, 0.3333, 0.2251], ["H", 0.1667, 0.6667, 0.2476], ["H", 0.3333, 0.0, 0.2476], ["H", 0.1667, 0.1667, 0.2476], ["H", 0.3333, 0.5, 0.2476], ["H", 0.5, 0.8333, 0.2476], ["H", 0.5, 0.3333, 0.2476], ["H", 0.6667, 0.6667, 0.2476], ["H", 0.8333, 0.0, 0.2476], ["H", 0.6667, 0.1667, 0.2476], ["H", 0.8333, 0.5, 0.2476], ["H", 0.0, 0.8333, 0.2476], ["H", 0.0, 0.3333, 0.2476], ["Ge", 0.68, 0.2215, 0.7788], ["O", 0.8453, 0.6957, 0.6121], ["O", 0.5292, 0.7194, 0.7185], ["O", 0.1468, 0.8241, 0.6118], ["O", 0.9877, 0.13, 0.9201], ["Ge", 0.5076, 0.3684, 0.6826], ["Zr", 0.8987, 0.0051, 0.8838], ["O", 0.9935, 0.4989, 0.9636], ["O", 0.1834, 0.9945, 0.9076], ["O", 0.7282, 0.5139, 0.9037], ["O", 0.7243, 0.114, 0.8006], ["O", 0.6899, 0.1662, 0.7444], ["Zr", 0.9961, 0.3155, 0.935], ["O", 0.5146, 0.6673, 0.9176], ["O", 0.0145, 0.7118, 0.6579], ["O", 0.8221, 0.3168, 0.6576], ["Zr", 0.6146, 0.6101, 0.7424], ["O", 0.7939, 0.6309, 0.7612], ["O", 0.8622, 0.5156, 0.7168], ["O", 0.692, 0.0022, 0.6637], ["O", 0.8092, 0.0113, 0.7219], ["O", 0.1377, 0.474, 0.664], ["O", 0.6593, 0.3256, 0.611], ["O", 0.3386, 0.6593, 0.9658], ["O", 0.0358, 0.6855, 0.9147], ["Zr", 0.6404, 0.651, 0.6349], ["O", 0.5372, 0.6818, 0.6658], ["O", 0.682, 0.9858, 0.9165], ["O", 0.1614, 0.321, 0.9651], ["O", 0.4075, 0.6785, 0.8292], ["O", 0.0039, 0.1759, 0.6578], ["Ge", 0.3364, 0.0523, 0.8845], ["Zr", 0.4348, 0.6986, 0.8708], ["Zr", 0.6282, 0.1826, 0.64], ["O", 0.1331, 0.0047, 0.6539], ["Ge", 0.1316, 0.464, 0.7562], ["O", 0.8147, 0.403, 0.7798], ["Zr", 0.7504, 0.6489, 0.8724], ["O", 0.2659, 0.3097, 0.9145], ["O", 0.833, 0.8316, 0.6562], ["Ge", 0.1771, 0.3207, 0.8821], ["O", 0.5116, 0.0187, 0.6123], ["Ge", 0.9725, 0.3153, 0.6703], ["O", 0.3977, 0.4023, 0.8176], ["O", 0.3241, 0.167, 0.9656], ["Ge", 0.6723, 0.8261, 0.93], ["O", 0.8254, 0.6559, 0.9662], ["O", 0.5339, 0.4324, 0.7173], ["Ge", 0.3871, 0.5494, 0.8038], ["Ge", 0.8867, 0.539, 0.7542], ["Ge", 0.0698, 0.7818, 0.8811], ["O", 0.5082, 0.0047, 0.9656], ["Zr", 0.8783, 0.4025, 0.8715], ["O", 0.3468, 0.7758, 0.9015], ["Zr", 0.6944, 0.8569, 0.694], ["O", 0.7849, 0.0462, 0.8564], ["O", 0.0708, 0.5927, 0.7563], ["O", 0.3283, 0.1757, 0.611], ["O", 0.5163, 0.6126, 0.7766], ["Ge", 0.7828, 0.1744, 0.8343], ["O", 0.1654, 0.3145, 0.6112], ["Zr", 0.1735, 0.6568, 0.6387], ["O", 0.0178, 0.5132, 0.612], ["Zr", 0.8534, 0.6315, 0.6869], ["O", 0.8301, 0.1798, 0.9642], ["Zr", 0.5119, 0.3136, 0.8298], ["O", 0.1844, 0.8301, 0.9651], ["O", 0.6648, 0.8279, 0.966], ["O", 0.1803, 0.5101, 0.9266], ["O", 0.9451, 0.3408, 0.8382], ["O", 0.2411, 0.5018, 0.7264], ["Zr", 0.3397, 0.5877, 0.6899], ["O", 0.7812, 0.7362, 0.71], ["O", 0.3852, 0.1913, 0.8611], ["O", 0.6406, 0.7516, 0.8674], ["O", 0.0079, 0.9948, 0.9667], ["O", 0.951, 0.8457, 0.8692], ["O", 0.241, 0.8851, 0.8652], ["O", 0.4808, 0.0999, 0.9076], ["O", 0.5016, 0.5028, 0.6099], ["O", 0.0255, 0.3468, 0.8897], ["Zr", 0.2242, 0.7161, 0.9353], ["O", 0.996, 0.992, 0.6102], ["Zr", 0.6312, 0.1296, 0.935], ["O", 0.3239, 0.6772, 0.6114], ["O", 0.9915, 0.2786, 0.7591], ["Zr", 0.8244, 0.5185, 0.9393], ["O", 0.3072, 0.7332, 0.6736], ["O", 0.493, 0.4933, 0.9668], ["O", 0.9589, 0.6137, 0.863], ["O", 0.6837, 0.2476, 0.8525], ["O", 0.6751, 0.8327, 0.6105], ["Ge", 0.8582, 0.1839, 0.7334], ["Zr", 0.1594, 0.108, 0.9394], ["O", 0.3509, 0.3693, 0.6702], ["O", 0.949, 0.3053, 0.7063], ["O", 0.668, 0.5119, 0.6648], ["Zr", 0.8306, 0.0153, 0.6352], ["O", 0.6748, 0.3331, 0.9636], ["O", 0.8154, 0.825, 0.9129], ["O", 0.8188, 0.3265, 0.9175], ["O", 0.0937, 0.1523, 0.8668], ["O", 0.3205, 0.4868, 0.8726], ["O", 0.8129, 0.1552, 0.6101], ["Ge", 0.0146, 0.8496, 0.6339], ["O", 0.2183, 0.4877, 0.7882], ["Zr", 0.2146, 0.2082, 0.6403], ["Zr", 0.3604, 0.4986, 0.9391], ["O", 0.672, 0.5004, 0.8437], ["O", 0.5315, 0.2187, 0.7944], ["O", 0.506, 0.2165, 0.6694]]}, "definitions": "The barrier for holes is the channel's valence edge less the insulator's, and that for electrons is the insulator's conduction edge less the channel's. By our own rule, the glass's valence edge passes over one filled level for every 20 anions, which in oxides usually puts it 0.2 to 0.7 eV under the highest, and with nitrogen can put it further. Its conduction edge passes over up to as many empty levels that are spread over fewer than ten atoms.", "run_times": ["r²SCAN and HSE06 on the channel's crystal (8 atoms): 8 s on 16 vCPUs (Intel Xeon).", "melt, quench and vibrations of the glass with PET-MAD, 6 runs (105 atoms): 1,960 to 2,184 s each on 4 vCPUs (AMD EPYC).", "r²SCAN relaxation of the glass in the DFT code, 6 runs (105 atoms): 187 to 581 s each on 16 vCPUs (AMD EPYC, Intel Xeon).", "levels of the glass in the DFT code, once with HSE06 and twice with dielectric-dependent PBE0, 6 runs (105 atoms): 316 to 490 s each on 16 vCPUs (AMD EPYC).", "melt and quench of the insulator on the channel with PET-MAD, 10 runs (279 atoms): 527 to 1,954 s each on 16 vCPUs (AMD EPYC, Intel Xeon).", "r²SCAN relaxation of the stack in the DFT code, 10 runs (375 atoms): 231 to 490 s each on 16 vCPUs (Intel Xeon)."]}